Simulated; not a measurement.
{"formula": "Cs3In(SO4)3", "space_group": "R3c", "property": "relaxed structure and formation energy", "method": {"name": "r²SCAN", "program": "dft", "known_error": "On oxides and halides in our tests, it missed measured formation enthalpies by 0.07 eV per atom and volumes by 1% on average. Its competing phases and elements may have used any of our builds. Put on one zero, their energies agreed within 0.13 meV per atom in nine of ten, but about one magnetic run in fifty ended in another state."}, "notes": ["The hull is built from a list of measured and predicted phases of these elements, in the same method. Most of those were relaxed by a learned potential and then loosely by DFT, which in a few left the potential's cell as it was.", "A label such as O1 counts that element's sites, in the structure's order.", "Our list of phases has no other structure of this formula, so none was compared.", "The gap in r²SCAN is typically 20 to 30% too narrow, by our tests."], "caution": "Some of these results are doubtful; see the notes after them.", "values": {"formation_energy_eV_per_atom": -1.874, "energy_above_hull_meV_per_atom": 0, "cohesive_energy_eV_per_atom": 4.37, "band_gap_eV": 4.97, "gap_is_direct": false, "least_direct_gap_eV": 5.01, "density_g_per_cm3": 3.84, "volume_Å3_per_atom": 18.23, "magnetic_order": "none", "dimensions_of_bonding": 3, "is_polar": true, "nearest_neighbours_Å": {"S–O": 1.46, "In–O": 2.13, "Cs–O": 3.05}, "neighbours": {"Cs": "10 O at 3.05 to 3.70 Å [1 more O at 4.10 Å]", "In": "6 O (3 at 2.13 and 3 at 2.15 Å) [InO₆ octahedron, angles 85 to 98°]", "S": "4 O (2 at 1.46, 1 at 1.50 and 1 at 1.51 Å)", "O1": "1 S at 1.46 Å and 4 Cs at 3.18 to 3.67 Å", "O2": "1 S at 1.51 Å, 1 In at 2.15 Å (S–O–In 135°) and 1 Cs at 3.05 Å", "O3": "1 S at 1.50 Å, 1 In at 2.13 Å (S–O–In 146°) and 1 Cs at 3.53 Å", "O4": "1 S at 1.46 Å and 3 Cs (1 at 3.06, 1 at 3.07 and 1 at 3.25 Å)"}, "shortest_distances_of_other_pairs_Å": {"Cs–S": 3.76}, "lowest_mixture_of_other_formulas": [{"formula": "CsIn(SO4)2", "space_group": "C2/m", "share_of_atoms": 0.632, "formation_energy_eV_per_atom": -1.771, "structure_is_from": "Alexandria"}, {"formula": "Cs2SO4", "space_group": "Pnma", "share_of_atoms": 0.368, "formation_energy_eV_per_atom": -2.043, "structure_is_from": "the Materials Project"}], "energy_above_that_mixture_meV_per_atom": -3}, "structure": {"cell": {"a": 16.143, "c": 9.21}, "sites": [["Cs", "18b", 0.028, 0.4462, 0], ["In", "6a", 0, 0, 0.229], ["S", "18b", 0.17, 0.0284, 0.971], ["O", "18b", 0.0198, 0.2456, 0.9881], ["O", "18b", 0.0298, 0.1196, 0.8666], ["O", "18b", 0.1268, 0.0286, 0.1154], ["O", "18b", 0.2068, 0.4383, 0.0864]], "relaxed_in": "r²SCAN", "before_relaxation": {"source": "a guess, made by putting other elements into another crystal's structure, and relaxing or resizing it with learned potentials", "space_group": "R3c", "cell": {"a": 16.048, "c": 9.432}, "sites": [["Cs", "18b", 0.0206, 0.4497, 0], ["In", "6a", 0, 0, 0.2013], ["S", "18b", 0.1697, 0.0311, 0.9479], ["O", "18b", 0.0033, 0.2422, 0.9497], ["O", "18b", 0.0205, 0.1198, 0.8299], ["O", "18b", 0.1162, 0.0021, 0.0861], ["O", "18b", 0.1983, 0.45, 0.0937]]}}, "notes_on_the_results": {"notes": ["DFT reaches this structure both by itself and after a learned potential has taken the relaxation's first steps. No distortion of lower symmetry was looked for, except any that an order of spins or orbitals brings, so the crystal may be unstable against one.", "The crystal's relaxation moved far from the starting structure.", "Through its 6 O, In shares corners with 6 S. Through its 4 O, S shares corners with 2 In. That count leaves out Cs.", "The formation energy is relative to bcc Cs, tetragonal In, orthorhombic S₈ and O₂ molecules.", "The relaxed crystal is itself among the listed phases, one built by analogy with a form of Rb₃InS₃O₁₂.", "No moments survive from a start with parallel spins.", "The band gap is indirect, from a point near k = (0.83, 0.17, 0.27) to Γ. The least direct gap lies at Γ. Here k is in the reciprocal axes of the conventional cell."]}, "run_times": {"relaxation_and_ground_state": ["The learned potential PET-MAD, first guess at the structure, which DFT may not use (38 atoms): 16 s on 4 vCPUs (Intel Xeon).", "r²SCAN single point, 3 runs (38 atoms): from 22 s (3×3×3 k-mesh, spin-polarised) to 41 s (4×4×4 k-mesh) on 16 vCPUs (Intel Xeon), summing to 88 s.", "r²SCAN relaxation, 2 runs (38 atoms, 3×3×3 k-mesh): 15 s (8 steps) and 21 s (7 steps) on 16 vCPUs.", "r²SCAN single point with band energies, 2 runs (38 atoms, 3×3×3 k-mesh): 10 s (bands at 15 k-points) and 31 s (bands at 23 k-points) on 16 vCPUs.", "Together these used 45 vCPU-minutes."]}}